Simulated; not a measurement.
{"formula": "LiIn", "space_group": "Fd-3m", "property": "relaxed structure and ground state", "method": {"name": "r²SCAN+D4", "program": "dft", "in_general": "The crystal is relaxed with density functional theory in a plane-wave PAW code, using r²SCAN+D4, with spin. That is r²SCAN, a meta-GGA functional, with the D4 correction for dispersion forces. DFT starts from a learned potential's guess (PET-MAD or PET-OMat) where that lies near the starting structure, and from the starting structure too where the guess goes far. A few collinear magnetic orders are tried wherever a moment survives, and the relaxation keeps the starting symmetry unless such an order lowers it. All this is at 0 K, for perfectly ordered crystals, without zero-point energy, spin–orbit coupling or a Hubbard U. D4 adds an attraction between pairs of atoms, whose strength goes by their elements, their numbers of neighbours and their estimated charges, and a term for triples. For many elements the pairs' strength can change abruptly with the number of neighbours, which put steps of up to 40 meV per atom in the energies of their measured crystals as we scaled the cells. Such steps turned up with Be, Na, Mg, K, Ca, Cr, Mn, Fe, Co, Ni, Rb, Sr, Tc, Ru, Pd, In, Sn, Cs, Ba, Eu, Re, Os, Tl and Pb, though seldom with some of them. Smaller ones, of up to about 7 meV per atom, also turned up with some of the other elements, most often Mo and W."}, "notes": ["The dispersion term of r²SCAN+D4 can change abruptly with an atom's number of neighbours. As we scaled measured crystals' cells, this put steps of up to 8 meV per atom in the energies of some with In. We didn't check this crystal or its elements' references for such a step. One could make its cell and energy wrong."], "structure": {"origin_choice": 2, "cell": {"a": 6.802}, "sites": [["Li", "8a", 0.125, 0.125, 0.125], ["In", "8b", 0.375, 0.375, 0.375]], "relaxed_in": "r²SCAN+D4", "starting_structure": "a measured one from the Crystallography Open Database", "before_relaxation": {"space_group": "Fd-3m", "origin_choice": 2, "cell": {"a": 6.786}, "sites": [["Li", "8a", 0.125, 0.125, 0.125], ["In", "8b", 0.375, 0.375, 0.375]]}}, "values": {"volume_Å3_per_atom": 19.67, "density_g_per_cm3": 5.14, "formation_energy_eV_per_atom": -0.353, "band_gap_eV": 0.0, "magnetic_order": "none"}, "measured": ["Measured at an unlisted temperature: a = 6.786 Å (Zeitschrift für Physikalische Chemie, Abteilung B: Chemie der Elementarprozesse, Aufbau der Materie 20, 245, 1933; COD 1539527). Cells that old were often given in kX units, and so may be 0.2% too short. The relaxed volume is 0.7% larger."], "notes_on_the_results": {"notes": ["Relaxed LiIn: space group Fd-3m, 4 atoms in the primitive cell, 19.67 Å³ per atom, 5.14 g/cm³", "Neighbours: Li has 4 Li at 2.95 Å and 10 In (4 at 2.95 and 6 at 3.40 Å). In has 10 Li (4 at 2.95 and 6 at 3.40 Å) and 4 In at 2.95 Å.", "Formation energy: −0.353 eV per atom, from bcc Li (space group Im-3m) and fcc In (space group Fm-3m, not its usual form).", "Magnetism: no moments survive from a start with parallel spins.", "Band gap (r²SCAN+D4): none, as the valence and conduction bands overlap, by at least 0.60 eV. The density of states at the Fermi level, averaged over about 0.1 eV, is 0.15 per eV per atom."]}, "run_times": {"this_calculation": ["r²SCAN+D4 single point, 3 runs (4 atoms): from 2 s (432 k-points, light settings) to 4 s (5×5×5 k-mesh, spin-polarised) on 4 vCPUs (Intel Xeon), summing to 9 s.", "r²SCAN+D4 relaxation, 2 runs (4 atoms, 4 steps): 7 s (8×8×8 k-mesh) and 20 s (14×14×14 k-mesh) on 4 vCPUs (Intel Xeon).", "r²SCAN+D4 single point with band energies, 3 runs (4 atoms, 8×8×8 k-mesh): from 5 s (bands at 299 k-points) to 7 s (bands at 108 k-points) on 4 vCPUs, summing to 17 s.", "Together these used 3.5 vCPU-minutes."]}}